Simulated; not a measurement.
{"material": "amorphous SiO₂/largely crystalline HfO₂ with an oxide layer of 75% Mo and 25% P", "family": "dipole layers between amorphous silica and largely crystalline hafnia", "design": {"dopant": "Mo", "codopant": "P", "share": 25}, "added_cations_1e14_per_cm2": {"Mo": 5.44, "P": 1.81}, "method": "Learned potentials made this structure. NEP89 quenched the two films, and PET-MAD relaxed them, and then, with every mass set to 25 u, melted the middle of the stack at 5000 K, held it at 3200 K for 4.5 ps, cooled it to 1400 K in 9 ps and then to 100 K, and relaxed it. r²SCAN at 500 eV (PAW, Γ point, dipole correction) then relaxed it for up to 12 steps, towards 0.12 eV/Å. Atoms tagged 0 stayed where the potentials put them, and those tagged 2 moved as one body. The undoped stacks' and crystalline oxides' values were calculated beforehand in the DFT code, with the same PAW files. A threshold shift is the vacuum step of a blank, which is the same stack with a layer of HfO₂, less this stack's. In trials with P alone, no chain of bonds joined the silica to the hafnia in 3 of 16 cells. The shift of such a cell is that of two separate faces with the oxide between them, and not of a bonded gate stack.", "check_against_measurements": "This method missed its check: for six elements, differences between mean shifts were 0.32 V off, where 0.25 was allowed and predicting no change gives 0.44. That supports a large change's direction, and not its size. The other quantities are unchecked. No measured shift was compared for Mo. No measured shift was compared for P.", "limits": "There is no silicon channel, gate metal or fixed charge, and the layer was put at the interface by hand. The potentials have no explicit long-range electrostatics. PET-MAD's energies favour large dipoles more than r²SCAN's do, so it probably exaggerates differences between layers. The slab's free faces can set its gap. The melt's height is fixed by an assumed volume for each oxide, which the added thickness mostly repeats.", "note": "This is one small glass. Its step scatters from glass to glass by 0.6 to 1.2 V, depending on the layer, so only the mean of many is a prediction. A state's shares are as the DFT code divides it among the atoms, and another division would give other shares.", "zero_of_the_shifts": "The blank only adds HfO₂ to HfO₂, which should shift nothing, yet its vacuum step lies 0.26 ± 0.05 V from that of the stack with no layer, for an unknown cause. So the zero of these shifts is unsure by about that much, and those from the blank were mostly more negative than the measured ones. This layer's mean shift is negative from the blank and positive from the stack with no layer, so the calculation doesn't show which way it moves a threshold.", "r2SCAN": {"vacuum_step_hafnia_less_silica_eV": 1.329, "slab_gap_eV": 0.838, "highest_filled_state_shares": {"Si": 0.0, "O": 0.96, "Hf": 0.04, "Mo": 0.0, "P": 0.0}, "lowest_empty_state_shares": {"Si": 0.01, "O": 0.38, "Hf": 0.01, "Mo": 0.59, "P": 0.01}, "threshold_shift_V": -2.596, "largest_force_left_eV_per_angstrom": 0.1, "dopants": {"Mo": {"effective_coordination_number": 3.99, "oxygen_bond_angstrom": 1.789, "share_of_its_oxygens_on_Si": 0.33, "share_of_its_oxygens_on_Hf": 0.3}, "P": {"effective_coordination_number": 3.88, "oxygen_bond_angstrom": 1.544, "share_of_its_oxygens_on_Si": 0.0, "share_of_its_oxygens_on_Hf": 0.5}}, "Si_O_Si_bridges": 43, "oxygens_on_one_Si": 10, "O_O_bonds": 0}, "structure_from_the_learned_potentials": {"cell_angstrom": [10.5, 10.5, 31.0], "elements": "Si O Si O O O O O O Si O O Si O O O Si O O O Si O O O Si O O O O O Si O Si Si Si Si Si Si O O O O O Si Si O O O Si O O Si O Si Si O O Si O Si O O O O Si O O O O O Si O O O O Hf O O O O Hf O O Hf O Hf Hf O O O O O Hf O Hf O Hf O Hf Hf Hf O Hf O Hf O Hf O Hf O O Hf O O Hf O Hf O O O O O O Hf Hf Hf Hf O O O O Hf O O O O O O O O O Hf O O O O Mo O P Mo O O O O O P O O O O O O O Mo O O O O O O Mo Mo O O Mo", "tags": "1101011001111011100000001111101011110001110010010010100110011011100100011222211212221212111121121112121222112221121122111211122112222222111122121111111111111111111111111111111", "positions_angstrom": [[8.091, 4.292, 9.614], [5.779, 8.914, 12.588], [9.562, 9.841, 6.694], [1.412, 7.157, 10.682], [8.583, 8.67, 6.086], [8.005, 8.084, 13.69], [10.448, 1.285, 11.376], [3.155, 3.699, 8.249], [9.185, 4.072, 5.99], [4.504, 5.695, 13.098], [1.82, 10.247, 10.228], [1.997, 0.518, 12.78], [8.084, 7.357, 9.638], [2.905, 9.26, 7.982], [4.298, 0.236, 9.668], [5.233, 2.467, 10.614], [3.155, 9.635, 9.524], [1.441, 1.63, 7.685], [7.373, 2.01, 6.169], [2.531, 6.176, 7.699], [7.741, 3.559, 6.62], [5.068, 5.57, 7.979], [2.299, 7.861, 5.759], [6.284, 1.317, 8.44], [0.019, 7.807, 11.144], [1.361, 2.972, 9.996], [8.457, 5.82, 9.257], [6.417, 4.794, 15.407], [4.876, 0.747, 13.177], [8.574, 0.166, 7.711], [6.827, 7.678, 12.612], [7.752, 3.458, 8.276], [4.921, 5.407, 15.932], [5.638, 1.074, 9.905], [5.909, 3.531, 11.615], [6.242, 10.458, 12.616], [7.122, 0.737, 7.184], [2.515, 6.272, 6.082], [0.587, 4.054, 7.705], [5.966, 6.41, 13.13], [6.892, 4.408, 10.689], [3.48, 5.662, 10.074], [2.121, 0.061, 5.781], [1.067, 1.28, 6.116], [0.98, 0.058, 11.569], [4.037, 5.784, 5.605], [10.129, 0.573, 5.782], [3.675, 8.324, 10.333], [3.575, 5.255, 8.534], [0.416, 9.106, 7.206], [9.282, 3.482, 10.357], [7.108, 8.424, 6.785], [9.393, 1.43, 19.444], [5.492, 5.781, 6.419], [1.964, 9.177, 6.656], [3.041, 1.401, 15.426], [4.674, 4.354, 12.222], [1.657, 3.068, 8.421], [7.347, 8.009, 8.345], [0.106, 2.85, 10.994], [7.281, 7.437, 11.054], [6.373, 9.893, 6.626], [4.046, 5.208, 14.571], [6.796, 2.96, 12.89], [2.999, 6.969, 10.887], [0.985, 2.749, 5.407], [1.237, 5.369, 5.534], [6.568, 0.381, 11.07], [6.233, 7.219, 6.153], [6.572, 4.59, 6.092], [0.334, 4.105, 6.104], [0.235, 9.181, 11.973], [3.989, 7.984, 18.599], [2.219, 8.115, 23.773], [0.456, 3.181, 25.588], [3.968, 7.001, 24.059], [5.714, 5.595, 23.574], [9.405, 9.366, 20.896], [3.327, 4.317, 21.2], [7.472, 0.374, 25.524], [5.572, 1.071, 21.216], [3.964, 3.185, 25.586], [0.463, 0.372, 25.53], [3.962, 1.75, 24.061], [5.118, 9.579, 16.554], [0.468, 6.998, 24.066], [9.284, 5.122, 21.605], [7.46, 3.184, 25.584], [7.465, 6.494, 21.996], [1.762, 8.399, 20.603], [10.123, 3.949, 18.211], [1.732, 6.036, 19.349], [9.211, 4.334, 25.161], [5.632, 3.11, 20.324], [6.035, 5.125, 21.581], [2.207, 0.338, 23.576], [9.291, 0.767, 21.307], [2.091, 3.313, 19.01], [9.428, 2.188, 17.682], [2.21, 4.333, 25.161], [3.127, 9.573, 19.904], [5.712, 2.866, 23.766], [10.376, 7.923, 20.166], [3.961, 5.625, 25.527], [0.458, 1.748, 24.059], [3.974, 8.433, 25.588], [6.138, 0.656, 17.522], [3.851, 1.859, 21.964], [5.713, 4.335, 25.155], [7.468, 8.434, 25.586], [5.719, 8.118, 23.764], [2.556, 1.596, 17.826], [0.487, 1.64, 21.916], [9.211, 5.594, 23.58], [2.3, 5.945, 21.433], [0.248, 6.772, 21.847], [9.221, 9.586, 25.157], [9.222, 8.116, 23.772], [7.695, 4.007, 21.595], [0.703, 1.553, 17.123], [4.512, 9.86, 21.143], [0.473, 8.431, 25.593], [4.041, 6.708, 21.941], [5.98, 3.665, 18.498], [2.143, 2.691, 21.132], [7.464, 1.75, 24.055], [5.721, 9.583, 25.156], [2.944, 10.075, 17.776], [0.674, 5.62, 14.461], [5.716, 0.341, 23.574], [7.459, 5.626, 25.533], [7.468, 7.001, 24.06], [3.965, 0.374, 25.529], [2.209, 2.862, 23.776], [9.217, 0.341, 23.569], [2.204, 5.59, 23.578], [6.324, 5.745, 19.641], [7.544, 7.422, 18.08], [6.135, 0.321, 19.377], [7.308, 2.275, 17.768], [0.462, 5.623, 25.538], [2.22, 9.584, 25.161], [0.64, 4.253, 21.363], [9.21, 2.868, 23.767], [2.09, 4.529, 16.693], [8.641, 2.753, 15.492], [1.231, 4.778, 18.128], [7.948, 10.327, 16.312], [7.64, 6.144, 18.798], [10.167, 5.195, 13.201], [8.619, 4.746, 13.79], [0.149, 6.3, 17.179], [4.654, 7.016, 16.173], [3.287, 9.29, 14.679], [7.695, 4.818, 18.003], [0.377, 7.78, 16.921], [7.439, 0.124, 13.673], [0.452, 3.742, 12.324], [9.868, 6.648, 12.096], [3.389, 6.67, 12.43], [4.644, 1.992, 17.767], [8.952, 6.194, 19.772], [4.702, 4.692, 17.324], [3.301, 0.377, 14.071], [9.92, 8.295, 15.815], [6.085, 2.038, 15.374], [0.139, 8.564, 18.215], [9.516, 8.089, 9.914], [2.424, 0.996, 19.795], [1.904, 7.952, 16.528], [3.772, 8.466, 16.951], [8.64, 9.563, 14.853], [7.461, 1.312, 21.903], [9.938, 0.0, 14.385], [7.14, 3.225, 14.744]]}, "structure_after_r2SCAN": {"cell_angstrom": [10.5, 10.5, 31.0], "elements": "Si O Si O O O O O O Si O O Si O O O Si O O O Si O O O Si O O O O O Si O Si Si Si Si Si Si O O O O O Si Si O O O Si O O Si O Si Si O O Si O Si O O O O Si O O O O O Si O O O O Hf O O O O Hf O O Hf O Hf Hf O O O O O Hf O Hf O Hf O Hf Hf Hf O Hf O Hf O Hf O Hf O O Hf O O Hf O Hf O O O O O O Hf Hf Hf Hf O O O O Hf O O O O O O O O O Hf O O O O Mo O P Mo O O O O O P O O O O O O O Mo O O O O O O Mo Mo O O Mo", "tags": "1101011001111011100000001111101011110001110010010010100110011011100100011222211212221212111121121112121222112221121122111211122112222222111122121111111111111111111111111111111", "positions_angstrom": [[8.072, 4.318, 9.602], [5.684, 8.896, 12.485], [9.562, 9.841, 6.694], [1.367, 7.162, 10.552], [8.583, 8.67, 6.086], [7.923, 8.071, 13.581], [10.311, 1.24, 11.234], [3.155, 3.699, 8.249], [9.185, 4.072, 5.99], [4.385, 5.676, 13.015], [1.733, 10.249, 10.144], [1.875, 0.589, 12.647], [8.057, 7.344, 9.632], [2.905, 9.26, 7.982], [4.236, 0.276, 9.635], [5.181, 2.503, 10.512], [3.109, 9.662, 9.52], [1.441, 1.63, 7.685], [7.373, 2.01, 6.169], [2.531, 6.176, 7.699], [7.741, 3.559, 6.62], [5.068, 5.57, 7.979], [2.299, 7.861, 5.759], [6.284, 1.317, 8.44], [-0.015, 7.774, 11.092], [1.323, 2.968, 9.987], [8.458, 5.828, 9.206], [6.23, 4.764, 15.258], [4.754, 0.719, 13.067], [8.574, 0.166, 7.711], [6.725, 7.658, 12.556], [7.752, 3.458, 8.276], [4.704, 5.286, 15.794], [5.591, 1.087, 9.883], [5.84, 3.567, 11.522], [6.135, 10.44, 12.573], [7.122, 0.737, 7.184], [2.515, 6.272, 6.082], [0.587, 4.054, 7.705], [5.839, 6.406, 13.062], [6.834, 4.454, 10.613], [3.473, 5.704, 10.049], [2.121, 0.061, 5.781], [1.067, 1.28, 6.116], [0.874, 0.046, 11.48], [4.037, 5.784, 5.605], [10.129, 0.573, 5.782], [3.627, 8.367, 10.346], [3.575, 5.255, 8.534], [0.416, 9.106, 7.206], [9.254, 3.53, 10.365], [7.108, 8.424, 6.785], [9.1, 1.166, 19.228], [5.492, 5.781, 6.419], [1.964, 9.177, 6.656], [2.854, 1.349, 15.292], [4.588, 4.384, 12.076], [1.657, 3.068, 8.421], [7.347, 8.009, 8.345], [0.052, 2.821, 10.974], [7.211, 7.395, 11.008], [6.373, 9.893, 6.626], [3.858, 5.087, 14.413], [6.718, 2.962, 12.761], [2.94, 6.998, 10.848], [0.985, 2.749, 5.407], [1.237, 5.369, 5.534], [6.507, 0.393, 11.041], [6.233, 7.219, 6.153], [6.572, 4.59, 6.092], [0.334, 4.105, 6.104], [0.212, 9.141, 11.925], [3.745, 7.82, 18.432], [1.82, 7.957, 23.544], [0.057, 3.023, 25.359], [3.569, 6.843, 23.83], [5.315, 5.437, 23.344], [9.107, 9.16, 20.66], [2.88, 4.125, 20.921], [7.073, 0.216, 25.295], [5.201, 0.919, 21.03], [3.565, 3.027, 25.357], [0.064, 0.214, 25.301], [3.563, 1.592, 23.832], [4.96, 9.415, 16.368], [0.069, 6.84, 23.837], [8.907, 4.927, 21.39], [7.061, 3.026, 25.354], [7.043, 6.468, 21.74], [1.46, 8.11, 20.386], [9.769, 3.664, 17.858], [1.309, 5.785, 19.114], [8.812, 4.176, 24.932], [5.23, 2.835, 20.052], [5.626, 5.195, 21.343], [1.808, 0.18, 23.347], [8.912, 0.544, 21.123], [1.695, 3.099, 18.793], [9.148, 1.805, 17.441], [1.811, 4.175, 24.932], [2.784, 9.342, 19.696], [5.313, 2.708, 23.537], [10.041, 7.705, 19.937], [3.562, 5.467, 25.298], [0.059, 1.59, 23.83], [3.575, 8.275, 25.358], [5.886, 0.48, 17.414], [3.449, 1.671, 21.733], [5.314, 4.177, 24.926], [7.069, 8.276, 25.356], [5.32, 7.96, 23.535], [2.263, 1.457, 17.647], [0.088, 1.446, 21.683], [8.812, 5.436, 23.351], [1.906, 5.758, 21.21], [-0.148, 6.582, 21.615], [8.822, 9.428, 24.928], [8.823, 7.958, 23.543], [7.238, 3.958, 21.309], [0.465, 1.255, 16.871], [4.141, 9.681, 20.908], [0.074, 8.273, 25.364], [3.699, 6.494, 21.655], [5.713, 3.498, 18.322], [1.749, 2.477, 20.913], [7.064, 1.592, 23.826], [5.322, 9.425, 24.927], [2.688, 9.893, 17.494], [0.643, 5.633, 14.36], [5.316, 0.183, 23.344], [7.06, 5.468, 25.304], [7.069, 6.843, 23.831], [3.566, 0.216, 25.3], [1.81, 2.704, 23.547], [8.818, 0.183, 23.34], [1.805, 5.432, 23.348], [5.977, 5.613, 19.335], [7.268, 7.286, 17.827], [5.874, 0.091, 19.231], [7.041, 2.11, 17.588], [0.063, 5.465, 25.309], [1.82, 9.426, 24.932], [0.216, 4.046, 21.128], [8.811, 2.71, 23.538], [1.773, 4.283, 16.466], [8.446, 2.635, 15.33], [0.839, 4.547, 17.86], [7.982, 10.346, 16.252], [7.323, 5.998, 18.539], [10.115, 5.143, 13.148], [8.576, 4.759, 13.79], [-0.142, 6.138, 16.893], [4.453, 6.883, 16.022], [3.114, 9.245, 14.479], [7.396, 4.68, 17.749], [0.2, 7.606, 16.711], [7.299, 0.1, 13.653], [0.403, 3.64, 12.341], [9.852, 6.576, 11.995], [3.269, 6.68, 12.388], [4.371, 1.751, 17.568], [8.608, 6.023, 19.54], [4.421, 4.463, 17.102], [3.16, 0.351, 13.941], [9.764, 8.215, 15.609], [5.831, 2.044, 15.199], [-0.049, 8.384, 17.998], [9.47, 8.104, 9.888], [2.083, 0.768, 19.549], [1.702, 7.742, 16.29], [3.563, 8.354, 16.793], [8.581, 9.532, 14.762], [7.099, 1.183, 21.67], [9.852, -0.045, 14.205], [6.957, 3.184, 14.64]]}, "run_times": ["melt and quench of 2 cells with the learned potential PET-MAD, 64 runs (175 atoms): 2,249 to 5,786 s each on 4 vCPUs (AMD EPYC, Intel Xeon).", "r²SCAN relaxation, 127 runs (175 atoms): 171 to 1,363 s each on 16 vCPUs (AMD EPYC, Intel Xeon).", "HSE06 single point, 3 runs (175 atoms): 626 to 751 s each on 16 vCPUs (AMD EPYC).", "r²SCAN relaxation (175 atoms): 1,046 s on 16 vCPUs (Intel Xeon)."]}